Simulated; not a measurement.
{"formula": "KNbS2", "space_group": "P6_3/mmc", "property": "dielectric response", "method": {"name": "r²SCAN perturbation theory, at 0 K", "program": "dft", "known_error": "In our tests against measurements, in r²SCAN, electronic permittivities over 5, in transition metals' compounds, were typically 16% too high (12 crystals), and static ones under 20 in those compounds were 13% off (10, mostly measured at room temperature)."}, "notes": ["In our tests on crystals that have gaps under 1.5 eV and no Pb or Bi, the electronic permittivity was up to 40% off.", "The indices and the reflectance, at normal incidence, hold well below the gap and above the vibrations, and the polarisability is by Clausius and Mossotti's relation. A single permittivity is a mean over directions, and the single index and the reflectance follow from the mean electronic permittivity. The principal indices are listed lowest first, and the birefringence is their spread.", "Tensors have x along a and y in the plane of a and b, and a Born tensor is that of the atom at its site's listed position, with a row for each direction of the field.", "The listed frequencies are harmonic, at Γ and transverse, with each degenerate set given once. Stability away from Γ wasn't calculated."], "caution": "Some of these results are doubtful; see the notes after them.", "values": {"static_permittivity": 11.6, "electronic_permittivity": 10.2, "ionic_permittivity": 1.4, "refractive_index": 3.2, "principal_refractive_indices": [2.289, 3.566, 3.566], "birefringence": 1.277, "reflectance_below_the_gap": 0.274, "electronic_polarisability_Å3_per_formula_unit": 14.5, "static_permittivity_tensor": [[13.8, 0, 0], [0, 13.8, 0], [0, 0, 7.36]], "electronic_permittivity_tensor": [[12.7, 0, 0], [0, 12.7, 0], [0, 0, 5.24]], "born_charges_e": [{"site": "K", "mean": 1.25, "tensor": [[0.85, 0, 0], [0, 0.85, 0], [0, 0, 2.06]]}, {"site": "Nb", "mean": -0.17, "tensor": [[-0.15, 0, 0], [0, -0.15, 0], [0, 0, -0.2]]}, {"site": "S", "mean": -0.54, "tensor": [[-0.35, 0, 0], [0, -0.35, 0], [0, 0, -0.93]]}], "infrared_active_frequencies_cm-1": [114, 194, 335, 403], "permittivity_that_each_adds": [0.68, 0.65, 0.02, 0.05], "other_optical_frequencies_cm-1": [53, 98, 102, 192, 256, 258, 335, 377, 385, 407], "highest_polar_longitudinal_frequency_cm-1": 410}, "structure": {"cell": {"a": 3.463, "c": 15.542}, "sites": [["K", "2a", 0, 0, 0], ["Nb", "2b", 0, 0, 0.25], ["S", "4f", "1/3", "2/3", 0.1512]], "relaxed_in": "r²SCAN", "starting_structure": "a calculated one from the Materials Project"}, "ground_state": {"method": "r²SCAN", "program": "dft", "energy_above_hull_meV_per_atom": 0, "magnetic_order": "none"}, "notes_on_the_results": {"notes": ["The k-mesh may be coarse for the vibrations. It wasn't refined further, since a small error in their forces would change the static permittivity by under 4%.", "The least direct gap is only 1.39 eV in r²SCAN, whose gaps are usually too narrow, so the electronic permittivity and the figures that grow with it may be too large. In our tests r²SCAN's ε∞ was 7% above measurement in GaAs, but 29% in Cu₂O, whose band edge has d states.", "Of the 1.40 that the ions add to the mean permittivity, 0.68 comes from the vibration at 114 cm⁻¹ (kinetic energy 80% K and 15% Nb) and 0.65 from that at 194 cm⁻¹ (79% K and 17% Nb). The polar vibrations' mean frequency, weighted by what each adds and taken over inverse squares, is 142 cm⁻¹.", "The lowest optical vibration's kinetic energy is 62% Nb and 38% S, and the highest one's 65% S and 35% Nb.", "The structure's symmetry forbids piezoelectricity.", "The remaining notes are on the crystal's structure and ground state.", "At its size, the gap in r²SCAN is typically 20 to 40% too narrow, by our tests, and can be under half the real one."]}, "run_times": {"this_property": ["r²SCAN DFPT Γ-point phonons, permittivity and Born charges with their ground state (8 atoms, 162 k-points, further k-points of its own for the field's response): 16 s on 16 vCPUs (AMD EPYC)."]}}